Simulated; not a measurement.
{"formula": "Nb4CuGaC2", "space_group": "P-6m2", "property": "Bader charges", "method": {"name": "r²SCAN, with Bader's analysis of the density", "program": "our DFT code", "known_error": "In our tests on over 100 crystals, our DFT code's and VASP's mean charges of an element differed by 0.01 e in the median, and by about 0.3 e at most, in perchlorates, where our DFT code's match a calculation with all the electrons."}, "notes": ["Sites are numbered by element in the order of the structure's list, and are given only where an element's atoms differ by 0.05 e or more.", "A Bader charge is not an oxidation state: in a salt it's usually smaller, and in an alloy it also counts how the atoms share the space.", "Our own script averages the atoms' charges, and gives any maximum of the density on a bond between two like atoms of a non-metal or metalloid to those atoms.", "Electrons between the atoms, as in an electride, count as an atom's unless the density has a maximum there."], "values": {"mean_charges_e": {"Nb": 1.32, "Cu": -0.85, "Ga": -0.69, "C": -1.88}, "charges_of_unlike_sites_e": {"Nb1": 1.26, "Nb2": 1.38}, "mean_basin_volumes_Å3": {"Nb": 13.5, "Cu": 17.6, "Ga": 19.4, "C": 11.1}}, "structure": {"cell": {"a": 3.146, "c": 13.242}, "sites": [["Nb", "2g", 0, 0, 0.3362], ["Nb", "2h", "1/3", "2/3", 0.1532], ["Cu", "1a", 0, 0, 0], ["Ga", "1d", "1/3", "2/3", 0.5], ["C", "2i", "2/3", "1/3", 0.2429]], "relaxed_in": "r²SCAN", "starting_structure": "a calculated one from the Open Quantum Materials Database"}, "ground_state": {"method": "r²SCAN", "program": "our DFT code", "energy_above_hull_meV_per_atom": 107, "magnetic_order": "none"}, "run_times": {"this_property": ["Our DFT code, r²SCAN single point with Bader charges (8 atoms, 1,024 k-points): 74 s on 4 vCPUs (Intel Xeon)."]}}